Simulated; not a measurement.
{"formula": "MnGe3Cl8", "space_group": "P1", "property": "effective masses", "method": {"name": "r²SCAN+U+rVV10 without spin–orbit coupling or phonons, as the bare bands' conductivity masses, averaged over each edge's carriers at 300 K", "program": "The DFT code and BoltzTraP2 26.3.1", "known_error": "We have no test on magnets, whose masses depend strongly on the functional and the U."}, "notes": ["A carrier's mass is the harmonic mean over directions.", "The distance to the next band is the least at one k-point, among the states within 0.1 eV of the edge.", "The moments are held in their order, which a real crystal may have lost at 300 K. Another order, even of nearly the same energy, can halve or double a heavy mass.", "These masses can depend strongly on the U, and with the same U two codes differed by a quarter in one of our tests. Real carriers in such a crystal may hop as small polarons, which are left out.", "The remaining notes are on the crystal's structure and ground state.", "In our tests on five chlorides and bromides, the gap in r²SCAN with a U was up to 1.5 eV too narrow.", "r²SCAN+U+rVV10 can choose the wrong magnetic order, or give one to a crystal that really has none."], "caution": "The crystal's structure or ground state is in some doubt; see the notes after the results.", "structure": {"cell": {"a": 5.213, "b": 7.955, "c": 8.248, "alpha": 107.98, "beta": 95.92, "gamma": 103.91}, "sites": [["Mn", "1a", 0, 0, 0], ["Ge", "1a", 0.4349, 0.8954, 0.6212], ["Ge", "1a", 0.4729, 0.3353, 0.4261], ["Ge", "1a", 0.9953, 0.5604, 0.1867], ["Cl", "1a", 0.0594, 0.0922, 0.32], ["Cl", "1a", 0.1648, 0.3317, 1.0104], ["Cl", "1a", 0.2563, 0.5248, 0.5964], ["Cl", "1a", 0.438, 0.7625, 0.2809], ["Cl", "1a", 0.5007, 1.0056, 0.9677], ["Cl", "1a", 0.6127, 0.233, 0.6495], ["Cl", "1a", 0.8829, 0.8821, 0.6666], ["Cl", "1a", 0.8863, 0.663, 0.9597]], "relaxed_in": "r²SCAN+U+rVV10 (U = 1.7 eV on Mn)", "starting_structure": "a calculated one from the Alexandria database"}, "values": {"electron_mass_mₑ": 0.84, "electron_masses_by_direction_mₑ": {"at 7° from a": 0.34, "at 17° from [110]": 1.6, "at 2° from the normal to the ab plane": 28}, "electron_density_of_states_mass_mₑ": 2.1, "effective_density_of_conduction_states_at_300_K_per_cm3": 7.6e+19, "distance_to_the_next_conduction_band_of_its_spin_eV": 0.06, "hole_mass_mₑ": 1.2, "hole_masses_by_direction_mₑ": {"along a": 0.45, "at 8° from c": 5.8, "at 4° from the normal to the ac plane": 28}, "hole_density_of_states_mass_mₑ": 3.2, "effective_density_of_valence_states_at_300_K_per_cm3": 1.4e+20, "distance_to_the_next_valence_band_of_its_spin_eV": 0.31}, "ground_state": {"method": "r²SCAN+U+rVV10", "program": "dft", "energy_above_hull_meV_per_atom": 47, "magnetic_order": "antiferromagnetic"}, "notes_on_the_results": {"notes": ["The magnetic cell is twice as large as the crystal's primitive cell. That folds the bands, so the next band can be the same one, brought from another wavevector.", "The remaining notes are on the crystal's structure and ground state.", "The crystal's relaxation moved far from the starting structure."]}, "run_times": {"this_property": ["r²SCAN+U+rVV10 single point with band energies, 6 runs (24 atoms, 64 k-points, spin-polarised): from 86 s (bands at 1 k-point) to 10 min (bands at 320 k-points) on 16 vCPUs (Intel Xeon), summing to 31 min.", "BoltzTraP2, band interpolation and Boltzmann transport (24 atoms, 10 bands, 589 irreducible k-points): 9 s on 4 vCPUs (AMD EPYC).", "Together these used 8.3 vCPU-hours."]}}